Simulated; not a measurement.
{"molecule": "RuH(CO)3", "what": "How tricarbonylhydridoruthenium ionises, takes up an electron and breaks into ions, in the gas", "formula": "C3HO3Ru", "ligands": {"CO": "carbonyl"}, "about": "Each species is calculated as one molecule in vacuum, in its lowest form found. Molecules are chosen to fill series, and some have never been made.", "series": ["The ions of MH(CO)3, in the gas", "The ions of Ru(CO)3X, in the gas", "The ions of RuHₙ(CO)3, in the gas", "The ions of RuH(CO)ₙ, in the gas", "Ions by the loss of H from MH(CO)3, in the gas", "Ions by the loss of X from Ru(CO)3X, in the gas", "Ions by the loss of H from RuH(CO)ₙ, in the gas", "Ions by the loss of CO from MH(CO)3, in the gas", "Ions by the loss of CO from Ru(CO)3X, in the gas", "Ions by the loss of CO from RuHₙ(CO)3, in the gas", "Ions by the loss of CO from RuH(CO)ₙ, in the gas"], "method": {"program": "PySCF 2.15.1, with density fitting. Our own code converges most of its orbitals, by direct minimisation, moves the atoms, and does some of its sums in a faster order.", "structures": "Relaxed in ωB97X-D3(BJ) and def2-TZVP (def2-SVP on C and H past 12 atoms), with core potentials beyond Kr, and with diffuse s and p functions for an anion. Differences of its forces gave the harmonic vibrations. Hirshfeld's charges and spins rest on spherical, spin-restricted Hartree–Fock atoms in their ground configurations, with fractional fillings.", "search": "A neutral's shapes, conformers and spins were searched with the learned potential OrbMol-v2, and then with DFT. Each ion was relaxed in its likely spins, first in def2-SVP, from the neutral's structure, from forms that the potential proposed and, with up to 8 atoms, from stretched and bent ones. It's the lowest form that any start reached, even if its bonds changed. Other isomers weren't searched for, and may lie lower.", "energies": "Differences of single points on those structures, with all electrons and scalar relativity (X2C), in x2c-TZVPPall with diffuse s, p and d functions (on H, x2c-TZVPall with a diffuse s). Each electronic state is the lowest found in ωB97X-D3(BJ), and the other methods start from it. Open shells are unrestricted, and so is a singlet where that was found to lower it. The main method is ωB97M-V, whose VV10 term is added after convergence, and B2GP-PLYP is a double hybrid. Each species has the spin that is lowest in ωB97M-V, unless all three other functionals put another lower. PBE0, and r²SCAN more so, tend to spread a hole or an extra electron too widely, which makes such ions too stable. An anion counts only if it holds its electron, in ωB97M-V and at its own structure, since the energy of one that doesn't depends on the basis.", "CCSD(T)": "On BHandHLYP's determinant of the same state, in x2c-QZVPPall with diffuse s to f functions (on H, x2c-TZVPPall with diffuse s and p). The empty orbitals are cut to the natural ones with fillings over about 10⁻⁴, and MP2 adds the rest. The valence is correlated, with the outer core of groups 1 to 12 and the filled d shell of groups 13 and 14. It isn't extrapolated to a complete basis.", "shared_terms": "Every method's value includes the same spin–orbit shift, from two-component X2C with Boettger's screening, in a split-valence basis, with 30% exact and 70% non-collinear Slater exchange, whose spin part is scaled where a transition metal's spin would otherwise change. In tests that scaling itself lowered a state by up to 0.14 eV (2% of an ionisation energy), and which states had it isn't recorded. The shift can also miss much of a degenerate level's lowering, which matters most in small radicals of heavy metals. Adiabatic values and thresholds are for 0 K, with the same unscaled zero-point energies. Vertical ones have none. An affinity is positive where the anion lies below the neutral.", "neutrals_whose_search_was_refined_in_PBE0-D3(BJ)_in_dft": ["Ru(CO)3", "RuH(CO)2", "CO"]}, "checks_against_measurements": ["On 24 measured vertical ionisation energies of transition metals' compounds (d⁰ and d¹⁰ halides and oxides, metallocenes and two carbonyls), ωB97M-V is off by a mean of 0.22 eV (2.3%), which passes the limit of 5% that was set beforehand, as do its trends. It had no case like this one, so this counts as unchecked.", "On 23 measured adiabatic ionisation energies of transition metals' compounds (small oxides, carbonyls, Cp compounds and three monofluorides), ωB97M-V is off by a mean of 0.22 eV (2.9%), which passes the limit of 5% that was set beforehand, as do its trends. It had no case like this one, so this counts as unchecked.", "On 36 measured adiabatic electron affinities of transition metals' compounds (mostly oxides and carbonyls, with only two halides), ωB97M-V is off by a mean of 0.20 eV (9.8%), which passes the limit of 12% that was set beforehand, as do its trends. It had no case like this one, so this counts as unchecked.", "On 14 measured vertical detachment energies (two thirds of them of metal halides' closed-shell anions), ωB97M-V is off by a mean of 0.13 eV (2.7%), but that is too few to judge. It gave no value for 1 more. Its mean signed error is -2.0%, and its largest is 0.22 eV. Its differences between related molecules are 17% off, and 5 of the 5 that are clearly not zero have the right sign. The other methods' mean errors are PBE0-D3(BJ) 11.1% on 14, r²SCAN-D4 15.0% on 14, B2GP-PLYP-D3(BJ) 5.4% on 14, CCSD(T) 1.2% on 14.", "On 16 measured thresholds of dissociative ionisation (of halomethanes, three hydrides and three carbonyls), ωB97M-V is off by a mean of 0.25 eV (2.1%), which passes the limit of 3% that was set beforehand, as do its trends. It had no case like this one, so this counts as unchecked.", "Vertical affinities and the other thresholds have no check of their own."], "check_of_the_search": "120 of these molecules, of up to 25 atoms, were drawn at random and calculated again from other starts, with twice the search. Of 63 main-group ones, 59 kept their ionisation energies and adiabatic affinity within 0.05 eV (about 0.5% of an ionisation energy), and in 1 a value changed by over 0.2 eV or only one search found the ion. Of 57 with a transition metal, 54 kept their ionisation energies and adiabatic affinity within 0.05 eV (about 0.5% of an ionisation energy), and in none a value changed by over 0.2 eV or only one search found the ion.", "check_in_a_second_code": "Psi4 1.11 repeated ωB97M-V's single points for 56 small molecules drawn at random, from its own first guess and with no search for the electronic state. Of 99 adiabatic ionisation energies and affinities, 88 agree within 0.02 eV (about 0.2% of an ionisation energy, or 1% of an affinity), and 9 differ by over 0.1 eV. In 8 of those Psi4's total energies are the higher, as they would be if it stopped in a higher state. The median difference is 0.3 meV. ", "doubts": ["Some of these results are doubtful; see the notes after them."], "ionisation": {"vertical_ionisation_energy": {"eV": {"ωB97M-V": 8.87, "PBE0-D3(BJ)": 9.03, "r²SCAN-D4": 9.21, "B2GP-PLYP-D3(BJ)": 9.12, "CCSD(T)": 8.92}, "agreement": "They agree on its sign, and span 0.34 eV (4% of ωB97M-V's).", "of_which_eV": {"spin–orbit": -0.01}}, "adiabatic_ionisation_energy": {"eV": {"ωB97M-V": 7.2, "PBE0-D3(BJ)": 7.35, "r²SCAN-D4": 7.43, "B2GP-PLYP-D3(BJ)": 7.29, "CCSD(T)": 7.17}, "agreement": "They agree on its sign, and span 0.26 eV (4% of ωB97M-V's).", "of_which_eV": {"zero-point": 0.07, "spin–orbit": 0.01}}, "the_ion's_relaxation_from_the_neutral's_structure_in_ωB97M-V_eV": -1.76, "the_orbital_that_is_emptied_in_ωB97M-V": {"percent_on": {"Ru 4d": 88, "O 2p": 7, "C 2p": 5}, "rms_radius_Å": 1.3, "without_that_electron_it_is_a": "triplet"}}, "attachment": {"vertical_electron_affinity": {"eV": {"ωB97M-V": 1.63, "PBE0-D3(BJ)": 1.78, "r²SCAN-D4": 1.92, "B2GP-PLYP-D3(BJ)": 2.26, "CCSD(T)": 2.0}, "agreement": "They agree on its sign, and span 0.63 eV (39% of ωB97M-V's).", "of_which_eV": {"spin–orbit": -0.01}}, "adiabatic_electron_affinity": {"eV": {"ωB97M-V": 1.95, "PBE0-D3(BJ)": 2.2, "r²SCAN-D4": 2.41, "B2GP-PLYP-D3(BJ)": 2.67, "CCSD(T)": 2.36}, "agreement": "They agree on its sign, and span 0.72 eV (37% of ωB97M-V's).", "of_which_eV": {"zero-point": 0.02, "spin–orbit": -0.01}}, "anion's_vertical_detachment_energy": {"eV": {"ωB97M-V": 2.92, "PBE0-D3(BJ)": 3.07, "r²SCAN-D4": 3.15, "B2GP-PLYP-D3(BJ)": 3.47, "CCSD(T)": 3.19}, "agreement": "They agree on its sign, and span 0.55 eV (19% of ωB97M-V's).", "of_which_eV": {"spin–orbit": -0.02}}, "the_ion's_relaxation_from_the_neutral's_structure_in_ωB97M-V_eV": -0.29, "the_extra_electron's_orbital_in_the_relaxed_anion_in_ωB97M-V": {"percent_on": {"Ru 4d": 58, "C 2p": 17, "O 2p": 13, "C 2s": 8}, "rms_radius_Å": 1.7, "without_that_electron_it_is_a": "doublet"}}, "breaking": {"a_threshold_is": "The least energy that an electron has to bring, for two parts at rest in their lowest forms. An ion can appear later than that, since no barrier or rate of breaking is calculated, and attachment happens only at the molecule's resonances, which aren't calculated either. A negative threshold means that the step gives out energy. To break a bond into neutrals or an ion pair, an electron usually has to excite the molecule first, which can take several eV more than the energy given. Only the breaks that are listed were calculated, and another, such as one within a ligand or the loss of H2 or HX, may need less.", "breaks": [{"parts": [{"species": "Ru(CO)3", "name": "tricarbonylruthenium", "spins": {"Ru(CO)3": "singlet", "Ru(CO)3⁺": "doublet", "Ru(CO)3⁻": "doublet"}, "in_ωB97M-V_eV": {"adiabatic ionisation energy": 7.16, "adiabatic electron affinity": 1.58}}, {"species": "H", "name": "hydrogen atom", "spins": {"H": "doublet", "H⁺": "singlet", "H⁻": "singlet"}, "in_ωB97M-V_eV": {"adiabatic ionisation energy": 13.45, "adiabatic electron affinity": 0.76}}], "thresholds": [{"bond dissociation energy at 0 K": "RuH(CO)3 → Ru(CO)3 + H", "eV": {"ωB97M-V": 2.78, "PBE0-D3(BJ)": 2.58, "r²SCAN-D4": 2.58, "B2GP-PLYP-D3(BJ)": 2.32, "CCSD(T)": 2.54}, "agreement": "They agree on its sign, and span 0.46 eV (17% of ωB97M-V's).", "of_which_eV": {"zero-point": -0.19, "spin–orbit": 0.01}}, {"dissociative ionisation": "e⁻ + RuH(CO)3 → Ru(CO)3⁺ + H + 2 e⁻", "eV": {"ωB97M-V": 9.94, "PBE0-D3(BJ)": 10.05, "r²SCAN-D4": 10.27, "B2GP-PLYP-D3(BJ)": 10.11, "CCSD(T)": 10.07}, "agreement": "They agree on its sign, and span 0.33 eV (3% of ωB97M-V's).", "of_which_eV": {"zero-point": -0.19, "spin–orbit": 0.0}, "dissociation_energy_of_RuH(CO)3⁺_into_these_in_ωB97M-V_eV": 2.74}, {"dissociative ionisation": "e⁻ + RuH(CO)3 → Ru(CO)3 + H⁺ + 2 e⁻", "eV": {"ωB97M-V": 16.23, "PBE0-D3(BJ)": 16.22, "r²SCAN-D4": 16.18, "B2GP-PLYP-D3(BJ)": 15.89, "CCSD(T)": 16.14}, "agreement": "They agree on its sign, and span 0.34 eV (2% of ωB97M-V's).", "of_which_eV": {"zero-point": -0.19, "spin–orbit": 0.01}, "dissociation_energy_of_RuH(CO)3⁺_into_these_in_ωB97M-V_eV": 9.03}, {"dissociative attachment": "e⁻ + RuH(CO)3 → Ru(CO)3⁻ + H", "eV": {"ωB97M-V": 1.2, "PBE0-D3(BJ)": 0.77, "r²SCAN-D4": 0.58, "B2GP-PLYP-D3(BJ)": 0.33, "CCSD(T)": 0.75}, "agreement": "They agree on its sign, and span 0.87 eV (72% of ωB97M-V's).", "of_which_eV": {"zero-point": -0.23, "spin–orbit": 0.0}, "dissociation_energy_of_RuH(CO)3⁻_into_these_in_ωB97M-V_eV": 3.14}, {"dissociative attachment": "e⁻ + RuH(CO)3 → Ru(CO)3 + H⁻", "eV": {"ωB97M-V": 2.02, "PBE0-D3(BJ)": 2.0, "r²SCAN-D4": 1.9, "B2GP-PLYP-D3(BJ)": 1.81, "CCSD(T)": 1.82}, "agreement": "They agree on its sign, and span 0.21 eV (10% of ωB97M-V's).", "of_which_eV": {"zero-point": -0.19, "spin–orbit": 0.01}, "dissociation_energy_of_RuH(CO)3⁻_into_these_in_ωB97M-V_eV": 3.96}, {"ion pair": "e⁻ + RuH(CO)3 → Ru(CO)3⁺ + H⁻ + e⁻", "eV": {"ωB97M-V": 9.18, "PBE0-D3(BJ)": 9.47, "r²SCAN-D4": 9.59, "B2GP-PLYP-D3(BJ)": 9.61, "CCSD(T)": 9.35}, "agreement": "They agree on its sign, and span 0.43 eV (5% of ωB97M-V's).", "of_which_eV": {"zero-point": -0.19, "spin–orbit": 0.0}}]}, {"parts": [{"species": "RuH(CO)2", "name": "dicarbonylhydridoruthenium", "spins": {"RuH(CO)2": "doublet", "RuH(CO)2⁺": "singlet", "RuH(CO)2⁻": "singlet"}, "in_ωB97M-V_eV": {"adiabatic ionisation energy": 7.34, "adiabatic electron affinity": 1.52}}, {"species": "CO", "name": "carbon monoxide", "spins": {"CO": "singlet", "CO⁺": "doublet"}, "in_ωB97M-V_eV": {"adiabatic ionisation energy": 14.21}, "notes": ["No form of CO⁻ was found that holds its electron and lies less than 1 eV above CO, in ωB97X-D3(BJ) and without zero-point energy."]}], "thresholds": [{"bond dissociation energy at 0 K": "RuH(CO)3 → RuH(CO)2 + CO", "eV": {"ωB97M-V": 1.5, "PBE0-D3(BJ)": 1.72, "r²SCAN-D4": 1.82, "B2GP-PLYP-D3(BJ)": 1.7, "CCSD(T)": 1.56}, "agreement": "They agree on its sign, and span 0.32 eV (21% of ωB97M-V's).", "of_which_eV": {"zero-point": -0.1, "spin–orbit": 0.0}}, {"dissociative ionisation": "e⁻ + RuH(CO)3 → RuH(CO)2⁺ + CO + 2 e⁻", "eV": {"ωB97M-V": 8.84, "PBE0-D3(BJ)": 9.16, "r²SCAN-D4": 9.28, "B2GP-PLYP-D3(BJ)": 9.11, "CCSD(T)": 8.89}, "agreement": "They agree on its sign, and span 0.44 eV (5% of ωB97M-V's).", "of_which_eV": {"zero-point": -0.02, "spin–orbit": 0.01}, "dissociation_energy_of_RuH(CO)3⁺_into_these_in_ωB97M-V_eV": 1.64}, {"dissociative ionisation": "e⁻ + RuH(CO)3 → RuH(CO)2 + CO⁺ + 2 e⁻", "eV": {"ωB97M-V": 15.72, "PBE0-D3(BJ)": 15.7, "r²SCAN-D4": 15.65, "B2GP-PLYP-D3(BJ)": 15.73, "CCSD(T)": 15.56}, "agreement": "They agree on its sign, and span 0.17 eV (1% of ωB97M-V's).", "of_which_eV": {"zero-point": -0.09, "spin–orbit": 0.0}, "dissociation_energy_of_RuH(CO)3⁺_into_these_in_ωB97M-V_eV": 8.52}, {"dissociative attachment": "e⁻ + RuH(CO)3 → RuH(CO)2⁻ + CO", "eV": {"ωB97M-V": -0.02, "PBE0-D3(BJ)": 0.05, "r²SCAN-D4": -0.02, "B2GP-PLYP-D3(BJ)": -0.5, "CCSD(T)": -0.42}, "agreement": "They leave its sign open, as one is within 0.05 eV of zero, and span 0.55 eV.", "of_which_eV": {"zero-point": -0.14, "spin–orbit": 0.01}, "dissociation_energy_of_RuH(CO)3⁻_into_these_in_ωB97M-V_eV": 1.92}, {"ion pair": "e⁻ + RuH(CO)3 → RuH(CO)2⁻ + CO⁺ + e⁻", "eV": {"ωB97M-V": 14.19, "PBE0-D3(BJ)": 14.03, "r²SCAN-D4": 13.82, "B2GP-PLYP-D3(BJ)": 13.53, "CCSD(T)": 13.58}, "agreement": "They agree on its sign, and span 0.66 eV (5% of ωB97M-V's).", "of_which_eV": {"zero-point": -0.13, "spin–orbit": 0.01}}]}], "notes": ["In ωB97M-V the lowest dissociative ionisation here is e⁻ + RuH(CO)3 → RuH(CO)2⁺ + CO + 2 e⁻, at 8.84 eV. It's the lowest in the other methods too.", "In ωB97M-V the lowest dissociative attachment here is e⁻ + RuH(CO)3 → RuH(CO)2⁻ + CO, at -0.02 eV. It's the lowest in the other methods too."]}, "structures": [{"species": "RuH(CO)3", "spin": "doublet", "⟨S²⟩_in_ωB97M-V": 0.75, "spins_relaxed": ["doublet", "quartet"], "starts_relaxed": {"by the learned potential": 22, "by DFT": 12}, "in_ωB97X-D3(BJ)": {"parts": [{"part": "Ru", "count": 1, "Hirshfeld_charge_e": 0.23, "Hirshfeld_spin": 0.98}, {"part": "H", "count": 1, "distances_Å": {"Ru–H": 1.658}, "Hirshfeld_charge_e": -0.13, "Hirshfeld_spin": 0.0}, {"part": "CO", "count": 2, "distances_Å": {"Ru–C": 1.948}, "Hirshfeld_charge_e": -0.02, "Hirshfeld_spin": 0.01}, {"part": "CO", "count": 1, "distances_Å": {"Ru–C": 1.952}, "Hirshfeld_charge_e": -0.07, "Hirshfeld_spin": 0.0}], "angles_degrees": {"C–Ru–C": [98, 164], "C–Ru–H": [82, 180]}, "zero_point_energy_eV": 0.864, "harmonic_wavenumbers_cm⁻¹": "73 76 80 250 338 339 392 422 448 534 545 576 683 770 1905 2138 2139 2223", "atoms_Å": "Ru 0.000 0.000 0.000; H -0.768 0.230 -1.452; C 1.257 -0.975 -1.124; O 1.948 -1.528 -1.832; C -1.505 1.049 0.656; O -2.404 1.661 0.973; C 0.902 -0.268 1.710; O 1.426 -0.423 2.708"}}, {"species": "RuH(CO)3⁺", "spin": "singlet", "spins_relaxed": ["singlet", "triplet"], "starts_relaxed": {"by the learned potential": 25, "by DFT": 12}, "in_ωB97X-D3(BJ)": {"parts": [{"part": "Ru", "count": 1, "Hirshfeld_charge_e": 0.53}, {"part": "H", "count": 1, "distances_Å": {"Ru–H": 1.53}, "Hirshfeld_charge_e": 0.0}, {"part": "CO", "count": 2, "distances_Å": {"Ru–C": 1.998}, "Hirshfeld_charge_e": 0.17}, {"part": "CO", "count": 1, "distances_Å": {"Ru–C": 1.847}, "Hirshfeld_charge_e": 0.13}], "angles_degrees": {"C–Ru–C": [90, 172], "C–Ru–H": [85, 86]}, "zero_point_energy_eV": 0.931, "harmonic_wavenumbers_cm⁻¹": "81 94 100 318 334 353 384 400 491 539 569 590 823 827 2226 2261 2305 2317", "atoms_Å": "Ru 0.000 0.000 0.000; H 0.528 1.286 -0.640; C 1.470 -0.926 -0.985; O 2.330 -1.379 -1.543; C -1.374 1.164 0.865; O -2.098 1.876 1.338; C 1.177 0.389 1.369; O 1.904 0.649 2.190"}}, {"species": "RuH(CO)3⁻", "spin": "singlet", "spins_relaxed": ["singlet", "triplet"], "starts_relaxed": {"by the learned potential": 22, "by DFT": 9}, "in_ωB97X-D3(BJ)": {"parts": [{"part": "Ru", "count": 1, "Hirshfeld_charge_e": 0.02}, {"part": "H", "count": 1, "distances_Å": {"Ru–H": 1.696}, "Hirshfeld_charge_e": -0.18}, {"part": "CO", "count": 2, "distances_Å": {"Ru–C": 1.87}, "Hirshfeld_charge_e": -0.29}, {"part": "CO", "count": 1, "distances_Å": {"Ru–C": 1.885}, "Hirshfeld_charge_e": -0.25}], "angles_degrees": {"C–Ru–C": [95, 133], "C–Ru–H": [87, 176]}, "zero_point_energy_eV": 0.84, "harmonic_wavenumbers_cm⁻¹": "66 78 84 262 322 367 473 480 514 568 593 595 686 726 1764 1946 1971 2060", "atoms_Å": "Ru 0.000 0.000 0.000; H -0.772 0.071 -1.508; C 1.602 -0.218 -0.940; O 2.611 -0.124 -1.506; C -0.995 1.513 0.469; O -1.429 2.568 0.683; C 0.797 -0.189 1.698; O 1.279 -0.318 2.743"}}], "notes_on_the_results": {"doubts": ["ωB97M-V is 0.61 eV from CCSD(T) for e⁻ + RuH(CO)3 → RuH(CO)2⁻ + CO⁺ + e⁻ (and over 0.35 eV for the vertical electron affinity, the adiabatic electron affinity and 2 more thresholds), so the main value is unsure."]}, "run_times": ["search over shapes, conformers and spins, with the learned potential OrbMol-v2 (8 atoms): 22 s on 4 vCPUs (Intel Xeon).", "ωB97X-D3(BJ) relaxations of a neutral species, with its vibrations, and its single points in four functionals and with spin–orbit coupling, and its ions at that structure, its Hartree–Fock orbitals and its dipole in small fields, in PySCF, 2 runs (7 to 8 atoms): 839 to 1,650 s each on 8 vCPUs (AMD EPYC).", "CCSD(T) in a quadruple-zeta basis, in PySCF, 6 runs (8 atoms): 396 to 1,633 s each on 32 vCPUs (AMD EPYC).", "search over the ions' shapes, conformers and spins, with the learned potential OrbMol-v2, 3 runs (6 to 8 atoms): 23 to 40 s each on 4 vCPUs (AMD EPYC, Intel Xeon).", "ωB97X-D3(BJ) relaxations of a cation, with its vibrations, and its single points in four functionals and with spin–orbit coupling, in PySCF, 2 runs (7 to 8 atoms): 746 to 1,268 s each on 8 vCPUs (AMD EPYC).", "ωB97X-D3(BJ) relaxations of an anion, with its vibrations, and its single points in four functionals and with spin–orbit coupling, in PySCF, 2 runs (7 to 8 atoms): 928 to 1,087 s each on 8 vCPUs (AMD EPYC, Intel Xeon).", "CCSD(T) in a quadruple-zeta basis, in PySCF, 12 runs (6 to 7 atoms): 117 to 4,611 s each on 16 vCPUs (AMD EPYC, Intel Xeon).", "ωB97X-D3(BJ) relaxations of a neutral species, with its vibrations, and its single points in four functionals and with spin–orbit coupling, and its ions at that structure, its Hartree–Fock orbitals and its dipole in small fields, in PySCF, 3 runs (1 to 6 atoms): 6 to 987 s each on 4 vCPUs (AMD EPYC, Intel Xeon).", "CCSD(T) in a quadruple-zeta basis, in PySCF, 5 runs (1 to 2 atoms): 4 to 11 s each on 4 vCPUs (AMD EPYC).", "ωB97X-D3(BJ) relaxations of a cation, with its vibrations, and its single points in four functionals and with spin–orbit coupling, in PySCF, 3 runs (1 to 6 atoms): 4 to 597 s each on 4 vCPUs (AMD EPYC, Intel Xeon).", "ωB97X-D3(BJ) relaxations of an anion, with its vibrations, and its single points in four functionals and with spin–orbit coupling, in PySCF, 2 runs (1 to 6 atoms): 4 to 1,112 s each on 4 vCPUs (AMD EPYC).", "ωB97X-D3(BJ) relaxations of an anion, in PySCF (2 atoms): 14 s on 4 vCPUs (AMD EPYC)."]}